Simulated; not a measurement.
{"formula": "BaAlBi2", "space_group": "P4/nmm", "property": "optical response and colour of a metal", "method": {"name": "r²SCAN+rVV10", "program": "dft", "known_error": "In our tests on 21 metals, its reflectance near 633 nm missed the measured one by 4 percentage points in the median, but by 19 to 28 in copper, TiN and AuAl₂, and in an earlier test by 38 in VN."}, "notes": ["The spectrum is that of independent particles, without local fields or spin–orbit coupling. The free electrons' damping isn't calculated, but taken as 0.1 eV. The transitions between bands are smeared by 0.1 eV, and their lifetimes, which would smooth peaks and dips, are left out.", "A reflectance is a flat surface's at normal incidence, and the colour is that of its mirror reflection in daylight. They and ε are means over polarisations. The film is free-standing and has that mean ε, and the sunlight is AM1.5G. The sphere is far smaller than the wavelength, and a value for a range is a mean over photon energy. The dip is the lowest clear local minimum from 390 to 750 nm, and its place is only rough.", "The lowest plasmon is taken as the first energy at which ε₁ rises through zero with an ε₂ under 2, or under 5 if that zero is sharp. The strongest peak of energy loss can lie far higher. Over 8 eV ε₁ often grazes zero, so the plasmon can be many eV wide, and another zero could have counted. Its energy hasn't been tested against measurement."], "structure": {"origin_choice": 2, "cell": {"a": 5.067, "c": 10.813}, "sites": [["Ba", "2c", 0.25, 0.25, 0.3], ["Al", "2c", 0.25, 0.25, 0.8643], ["Bi", "2a", 0.75, 0.25, 0], ["Bi", "2c", 0.25, 0.25, 0.6234]], "relaxed_in": "r²SCAN+rVV10", "starting_structure": "a calculated one from the Alexandria database"}, "values": {"unscreened_plasma_energy_of_free_electrons_eV": 4.09, "least_unscreened_plasma_energy_over_polarisations_eV": 1.8, "polarisation_of_plasmon_and_onset": "across c", "lowest_plasmon_eV": 11.23, "interband_onset_eV": null, "reflectance_percent": {"450 nm": 40, "550 nm": 38, "633 nm": 35, "650 nm": 35}, "permittivity_at_633_nm": {"ε1": 7.4, "ε2": 8.5}, "dip_in_reflectance": {"wavelength_nm": 640, "reflectance_percent": 35}, "interband_ε2": {"0.5 eV": 28, "0.75 eV": 14, "1 eV": 9.6, "1.25 eV": 6.9, "1.5 eV": 6.5, "2 eV": 8.6, "3 eV": 12, "5 eV": 7.2}, "colour_CIELAB": {"L*": 68, "a*": -3, "b*": -3, "C*": 4}, "sunlight_absorbed_by_an_opaque_piece_percent": 52, "daylight_through_a_10_nm_film_percent": 37, "width_of_hyperbolic_range_eV": 0.5, "absorption_of_a_small_sphere_in_water_um2_per_um3": {"400 to 700 nm": 16, "700 to 1350 nm": 10}, "mean_interband_ε2_from_800_to_2500_nm": 12}, "ground_state": {"method": "r²SCAN+rVV10", "program": "dft", "energy_above_hull_meV_per_atom": 98, "magnetic_order": "none"}, "notes_on_the_results": {"notes": ["The free electrons' plasma energy is 4.09 eV (4.8 across c and 1.8 along c). The plasmon is given for light polarised across c, where the crystal conducts best. That polarisation's ε₁ first rises through zero at 1.75 eV, but with an ε₂ of 7.1 that is too damped to count as a plasmon. The lowest zero that is sharp, or has little loss, is the plasmon at 11.23 eV.", "Up to 8 eV, the mean ε₂ of the transitions between bands has a local peak of 16 at 3.7 eV. For light polarised across c, the ε₂ of the transitions between bands is already over 1 at 0.3 eV, the lowest energy that is looked at, so no onset is given. A clear window, in which it stays under 1 just above the plasmon, is looked for only where the plasmon lies under 5 eV.", "At 633 nm, by axis, ε is 2.5 + 7.3i across c and 17 + 11i along c. Depending on the polarisation, it reflects 32% across c and 42% along c, a contrast of 10 points.", "Between 0.5 and 5 eV, a small sphere of it in water absorbs with its most prominent peak at 1.52 eV, where its cross-section for each volume is 16 μm² per μm³ and ε is −3.0 + 7.0i for the polarisation that absorbs most. By 5 eV that cross-section has risen further, to 71. The sphere's plasmon needs ε₁ near −3.5 and a small ε₂.", "From 0.84 eV to 1.34 eV the crystal is hyperbolic: ε₁ is negative for one polarisation and positive for another, and in both larger in size than ε₂. The loss matters least at 0.93 eV, where ε is −23 + 15i across c and 9.4 + 6.1i along c. Its lower end is set by the positive ε₁, and just beyond it ε is 7.8 + 7.8i along c. Its upper end is set by the negative ε₁, and just beyond it ε is −7.6 + 7.7i across c."]}, "run_times": {"this_property": ["r²SCAN+rVV10 single point with independent-particle optics (8 atoms, 216 k-points, 128 bands, k·p interpolation between the k-points): 1.8 min on 4 vCPUs (Intel Xeon)."]}}